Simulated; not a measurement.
{"formula": "TlEu(CO3)2", "space_group": "C2/c", "property": "band gap", "method": {"name": "HSE06, without phonons or spin–orbit coupling", "program": "dft", "known_error": "We have no test on trivalent europium, whose empty 4f level may set the gap, and in our tests on three chalcogenides of divalent europium, whose gaps start from 4f levels, HSE06 was 1 to 1.5 eV narrower than the measured gap."}, "notes": ["The least direct gap is taken within one spin.", "Spin–orbit coupling, which is left out, splits a partly filled f shell, and may change this gap markedly.", "Coordinates of k are in the reciprocal axes of the conventional cell.", "The remaining notes are on the crystal's structure and ground state.", "r²SCAN puts Eu's filled 4f levels too high, which narrows the gap of a compound of divalent Eu or closes it, and its volume can be 5% too small. It also binds trivalent Eu too weakly, by about 0.6 eV for each Eu atom beyond its usual error, in our test against measurement.", "r²SCAN can choose the wrong magnetic order, or give one to a crystal that really has none."], "caution": "The crystal's structure or ground state is in some doubt; see the notes after the results.", "structure": {"cell": {"a": 8.921, "b": 9.531, "c": 7.111, "beta": 111.7}, "sites": [["Tl", "4e", 0, 0.1153, 0.25], ["Eu", "4e", 0, 0.5996, 0.25], ["C", "8f", 0.2315, 0.3825, 0.2562], ["O", "8f", 0.0888, 0.3858, 0.1113], ["O", "8f", 0.1712, 0.2166, 0.7295], ["O", "8f", 0.2361, 0.0157, 0.6167]], "relaxed_in": "r²SCAN", "starting_structure": "a guess, made by putting other elements into another crystal's structure, and relaxing or resizing it with learned potentials"}, "values": {"band_gap_eV": 2.16, "gap_type": "indirect", "valence_top_at": "Γ", "conduction_bottom_at": "zone-boundary point k = (0, 1, 0)", "least_direct_gap_eV": 2.23, "least_direct_gap_at": "Γ", "band_gap_with_spin_orbit_eV": null}, "ground_state": {"method": "r²SCAN", "program": "dft", "energy_above_hull_meV_per_atom": 0, "band_gap_eV": 0.19, "band_gap_with_spin_orbit_eV": 0.2, "magnetic_order": "ferromagnetic"}, "notes_on_the_results": {"notes": ["Both edges belong to the majority spin.", "HSE06 with spin–orbit coupling isn't set up here for magnets. The change that the coupling makes in r²SCAN would leave a gap of 2.17 eV, but what it does to this partly filled shell there needn't hold in HSE06.", "The remaining notes are on the crystal's structure and ground state.", "Its Eu has a moment of about 6 μB, which marks it as trivalent, or nearly so. The real trivalent ion has no moment in its ground state, since its orbital moment, which is left out here, cancels its spin. r²SCAN also puts its one empty majority-spin 4f level at or just above the Fermi level, which closes any real gap or makes it far too narrow."]}, "run_times": {"this_property": ["HSE06 single point with band energies (20 atoms, 45 k-points, bands at 6 k-points, spin-polarised): 1.7 min on 16 vCPUs (Intel Xeon)."]}}